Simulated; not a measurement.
{"title": "Diffusion of Li through NiAl, by Ni vacancies", "series": ["Guests in NiAl, on the Ni site", "Li in intermetallic compounds, on a host atom's site"], "method": "Plane-wave PAW DFT in our DFT code, in a neutral periodic cell of the ideal crystal, of fixed size, at 0 K, with no zero-point energy or spin–orbit coupling. The learned potential PET-OMat-S 1.0 proposed starting structures, and gives none of the values. r²SCAN relaxed them with quicker settings: a 2×2×2 k-mesh, a smearing of 0.2 eV, coarser grids, larger cores for a host's late metals, and plane waves that fade out around 390 eV. r²SCAN's energies are single points at those structures, on a 6×6×6 mesh (interpolated from a coarser one) with that cutoff at 510 eV and a search for lower electronic and magnetic states, and are extrapolated from a smearing of 0.1 eV to none. PBEsol, RPBE and optB86b-vdW gave single points on the coarse mesh, with spin only where r²SCAN has moments and with those structures stretched to each one's own lattice, and take r²SCAN's correction for the mesh.", "search": "The potential found 11 forms and tried 96 paths between them. r²SCAN then made 12 relaxations, screened the saddles that could matter by single points, and made 8 climbing-image elastic bands, from bent starts. No saddle's vibrations were calculated. The search allows one vacancy, within 5.2 Å of the guest, and at most one host atom on a wrong site, so it leaves out clusters of vacancies. This is diffusion through the perfect lattice, while in a real film grain boundaries are often much faster.", "definitions": "The migration barrier is the highest saddle of the lowest path found on which the guest can travel without end, over the defect's lowest form. The pair has to travel as a whole, so the vacancy must also get round the guest, or leave it and come back. A binding energy is positive where the two attract. The activation energies are the highest saddle over the lone guest on its site, with and without the cost of making the vacancy, and hold at low temperature while few guests are paired. But where a vacancy costs less than the binding energy, most guests on these sites are paired in equilibrium, so the one with equilibrium vacancies counts from the pair, and equals the migration barrier. Clusters aren't allowed for. A guest that prefers another sort of site has to pay that difference too. A removed host atom goes to a reservoir at either of two limits. Each is where the host meets that pure element (face-centred cubic Ni; face-centred cubic Al) or, if that comes first, where the other element's vacancies cost nothing. Each method has its own limits, which are named as in r²SCAN. These are outer bounds, which ignore antisites, the host's other compounds and any that the guest would form. A relaxation volume is by how much the defect would swell a free crystal, and directions are on the conventional cell's three axes.", "known_errors": "Against measurements, the main method's activation energies with equilibrium vacancies, taken at a pure element's chemical potential or midway between the two and not at these records' narrower limits, were 51% off on average (2.25 eV, and at worst 101% too high, for Mo in MoSi₂) for 10 cases in TiC, ZrC, NbC, NiAl, MoSi₂, TiSi₂, CoSi₂ and TiN, and 9 were too high. That misses our mark for the values. The other functionals erred alike. The cell's size and the search's limits explain a part. The rest, which wasn't tested, is probably that real samples are off stoichiometry, and diffuse by clusters of defects or along boundaries. So diffusion in a real film may be many decades faster. The barrier wasn't checked apart from the other terms. In tests, a final mesh 1.6 times as dense moved 9 barriers by 0.01 eV on average (0.4% of their size, and 0.03 eV at most), and 21 vacancies' formation energies by 0.03 eV on average (1.4% of their size, and 0.13 eV at most). Cells of twice the size moved 14 barriers by 0.09 eV on average (3.0% of their size, and 0.39 eV at most), and 12 vacancies' formation energies by 0.07 eV on average (2.3% of their size, and 0.29 eV at most). VASP in our DFT code's place moved 7 barriers by 0.01 eV on average (0.3% of their size, and 0.02 eV at most), and 4 vacancies' formation energies by 0.01 eV on average (0.3% of their size, and 0.02 eV at most). The search can miss a lower path or form. Of 53 routes that a test searched again, twice as hard and with other potentials, 4 ended with a saddle or a resting form over 0.1 eV lower, and 2 with one that much higher, by up to 23% of the barrier. Binding energies are less sure in proportion. The denser mesh moved 7 of them by 0.03 eV on average (9% of their size, and 0.06 eV at most), and the larger cells moved 10 by 0.04 eV (10%, and 0.14 eV at most).", "doubts": ["Some of these results are doubtful; see the notes after them."], "host": {"name": "NiAl", "structure": "CsCl type", "space_group": "Pm-3m (221)", "r²SCAN lattice constants, Å": [2.864, 2.864, 2.864], "r²SCAN bulk modulus, GPa": 176, "supercell": "108 sites, at least 12.15 Å from their images", "formation energy, eV per atom": {"r²SCAN": -0.67, "PBEsol": -0.67, "RPBE": -0.64, "optB86b-vdW": -0.66}, "r²SCAN mean Bader charges, e": {"Ni": -1.94, "Al": 1.94}, "r²SCAN chemical potentials, in eV from the pure elements'": {"Ni-rich": {"Ni": 0.0, "Al": -1.34}, "Al-rich (where Ni vacancies cost nothing)": {"Ni": -1.06, "Al": -0.29}}}, "values": {"migration barrier, eV": {"r²SCAN": 2.87, "PBEsol": 2.71, "RPBE": 2.46, "optB86b-vdW": 2.55}, "vacancy's formation energy, eV": {"against pure Ni": {"r²SCAN": 1.06, "PBEsol": 1.12, "RPBE": 1.04, "optB86b-vdW": 1.06}, "Ni-rich": {"r²SCAN": 1.06, "PBEsol": 1.12, "RPBE": 1.04, "optB86b-vdW": 1.06}, "Al-rich (where Ni vacancies cost nothing)": {"r²SCAN": 0.0, "PBEsol": 0.0, "RPBE": 0.0, "optB86b-vdW": 0.0}}, "activation energy with equilibrium vacancies, eV": {"Ni-rich": {"r²SCAN": 3.87, "PBEsol": 3.77, "RPBE": 3.45, "optB86b-vdW": 3.56}, "Al-rich (where Ni vacancies cost nothing)": {"r²SCAN": 2.87, "PBEsol": 2.71, "RPBE": 2.46, "optB86b-vdW": 2.55}}, "binding energy of the lowest pair, eV": {"r²SCAN": 0.06, "PBEsol": 0.06, "RPBE": 0.05, "optB86b-vdW": 0.06}, "activation energy at a fixed concentration of vacancies, eV": {"r²SCAN": 2.81, "PBEsol": 2.65, "RPBE": 2.41, "optB86b-vdW": 2.5}, "r²SCAN binding energy of a pair 4.96 Å apart, eV": 0.01, "the path's highest hop that moves the guest": {"in which": "the guest moves 2.3 Å and an atom of Al moves 2.21 Å", "its top over the lowest pair, eV": {"r²SCAN": 1.84, "PBEsol": 1.77, "RPBE": 1.58, "optB86b-vdW": 1.69}}, "directions": "That barrier is for travel in all three dimensions.", "agreement": "r²SCAN, PBEsol, RPBE and optB86b-vdW put the migration barrier from 2.46 to 2.87 eV, a spread of 14% of r²SCAN's value."}, "rates": {"about": "Each is log₁₀ of a rate in s⁻¹, as ν exp(−E/kT) with that functional's energy. ν is 5.2 THz, the frequency in a sine-shaped well of the limiting hop's r²SCAN height, length and mass. That leaves out the entropy and the number of equivalent hops, which can add two or more decades, and an error of 0.1 eV is 0.75 decades at 400 °C.", "one pair's passages over the highest saddle": {"100 °C": {"r²SCAN": -26.0, "PBEsol": -23.9, "RPBE": -20.5, "optB86b-vdW": -21.8}, "400 °C": {"r²SCAN": -8.7, "PBEsol": -7.6, "RPBE": -5.7, "optB86b-vdW": -6.4}, "800 °C": {"r²SCAN": -0.7, "PBEsol": -0.0, "RPBE": 1.2, "optB86b-vdW": 0.7}}}, "the lowest form, in r²SCAN": {"form": "The guest is on a site of Ni, 0.03 Å from its centre. Empty site: Ni (4.0 Å from the guest).", "guest's nearest atoms' distances, Å": {"Al": [2.51, 2.51, 2.52, 2.52, 2.52, 2.52, 2.54, 2.54], "Ni": [2.84, 2.84, 2.85, 2.86, 2.88, 2.88]}, "guest's Bader charge, e": 0.81, "guest's Bader volume, Å³": 2.8, "guest's moment, μB": 0.0, "relaxation volume, Å³": -0.4, "atoms around the guest (x y z from it, Å)": "Al 1.40 -1.47 1.47; Al -1.40 -1.48 1.47; Al -1.46 1.48 1.43; Al -1.46 -1.43 -1.48; Al 1.46 1.48 1.43; Al 1.46 -1.43 -1.48; Al -1.45 1.47 -1.47; Al 1.45 1.47 -1.47; Ni 0.00 0.06 2.84; Ni 0.00 -2.84 -0.06; Ni -2.85 0.01 -0.01; Ni 2.86 0.01 -0.01; Ni 0.00 2.88 -0.02; Ni 0.00 0.02 -2.88"}, "the highest saddle, in r²SCAN": {"on a hop in which": "an atom of Ni moves 2.95 Å", "that atom's nearest atoms' distances, Å": {"Al": [2.16, 2.23, 2.27, 2.34]}, "guest's nearest atoms' distances, Å": {"Al": [2.48, 2.49, 2.5, 2.53, 2.53, 2.53, 2.54, 2.54], "Ni": [2.84, 2.85, 2.85, 2.85, 2.85, 2.91]}, "guest's moment, μB": 0.0, "relaxation volume, Å³": 5.8, "atoms around the guest (x y z from it, Å)": "Al 1.41 -1.47 1.42; Al -1.42 1.48 -1.42; Al 1.48 1.36 1.48; Al -1.44 -1.49 -1.44; Al -1.47 1.46 1.45; Al 1.46 1.45 -1.47; Al -1.48 -1.48 1.44; Al 1.44 -1.48 -1.48; Ni 0.02 2.84 0.02; Ni -0.07 -0.02 2.84; Ni -2.85 0.00 0.00; Ni 2.85 -0.03 -0.06; Ni 0.01 -0.01 -2.85; Ni 0.01 -2.91 0.01"}, "path": {"about": "Energies here are r²SCAN's with the quicker settings, over form A, which is the lowest with the final ones. These hops can be repeated without end, and each round advances the guest by 2.03 Å along [1 -1 0] on average.", "forms": {"A": {"energy, eV": 0.0, "form": "The guest is on a site of Ni, 0.03 Å from its centre. Empty site: Ni (4.0 Å from the guest)."}, "B": {"energy, eV": 0.05, "form": "The guest is on a site of Ni, 0.02 Å from its centre. Empty site: Ni (4.9 Å from the guest)."}, "C": {"energy, eV": 1.39, "form": "The guest is on a site of Al, 0.2 Å from its centre. Empty or shared site: Ni (2.3 Å from the guest). An atom of Al (2.5 Å from the guest) stands on a site of Ni."}}, "hops": [{"from": "A", "to": "B", "in which": "an atom of Ni moves 2.95 Å", "top, eV": 2.91}, {"from": "B", "to": "A", "in which": "an atom of Ni moves 2.95 Å", "top, eV": 2.91}, {"from": "A", "to": "C", "in which": "the guest moves 2.3 Å and an atom of Al moves 2.21 Å", "top, eV": 1.84}, {"from": "C", "to": "C", "in which": "an atom of Al moves 2.28 Å and an atom of Al moves 2.28 Å", "top, eV": 2.38}, {"from": "C", "to": "A", "in which": "the guest moves 2.3 Å and an atom of Al moves 2.21 Å", "top, eV": 1.84}]}, "notes_on_the_results": {"doubts": ["A host atom's hop limits the path, and atoms can take wrong sites well under its top. Cycles with two host atoms on wrong sites weren't tried, so the barrier is an upper bound."]}, "run_times": ["r²SCAN relaxation of the perfect supercell, in our DFT code (108 atoms): 32 s on 16 vCPUs (AMD EPYC).", "r²SCAN single points at the full cutoff, on the fine mesh with a search for lower electronic states, and on the coarse mesh, in our DFT code, 8 runs (107 to 108 atoms): 1,017 to 1,813 s each on 16 vCPUs (AMD EPYC).", "single points in PBEsol, RPBE, optB86b-vdW, in our DFT code, 4 runs (107 to 108 atoms): 82 to 859 s each on 8 vCPUs (AMD EPYC).", "relaxations of a reference crystal or molecule in each functional, in our DFT code, 8 runs (1 to 4 atoms): 4 to 18 s each on 8 vCPUs (AMD EPYC).", "a search for forms and paths with the learned potential PET-OMat-S 1.0, which only proposes structures (107 atoms): 3,160 s on 8 vCPUs (AMD EPYC).", "a stretch of the search for the lowest path, which is many r²SCAN relaxations and elastic bands, in our DFT code (107 atoms): 2,444 s on 16 vCPUs (AMD EPYC).", "a search for single sites' forms with the learned potential PET-OMat-S 1.0, which only proposes structures, 2 runs (107 to 108 atoms): 38 to 409 s each on 4 vCPUs (AMD EPYC).", "r²SCAN relaxations of one site, in our DFT code, 2 runs (107 to 108 atoms): 25 to 41 s each on 8 vCPUs (AMD EPYC)."]}